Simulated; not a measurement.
{"material": "monolayer InSe on Os(0001)", "family": "contacts to monolayer semiconductors", "design": {"channel": "InSe", "contact": "Os", "face": null}, "system": "monolayer InSe on Os(0001)", "channel": "InSe", "contact": "Os", "contact_structure": "hcp", "contact_face": "(0001)", "method": "One unstrained sheet on a slab of the contact, relaxed in r²SCAN+rVV10 by our DFT code, with 0.1 eV of Gaussian smearing, from a structure that the learned potential PET-MAD had chosen and relaxed. The free sheet's HSE06 band edges, with spin–orbit shifts from r²SCAN in VASP, are placed by the electrostatic potential at the sheet's innermost atoms. The values are the cells' weighted mean.", "check_against_measurements": {"summary": "Against published spectra of 18 monolayers on clean conductors (such as those of Bruix et al.), hole barriers were 0.20 eV off (root mean square, and 0.64 at worst), and the change from one channel to another 0.13 eV off, while three monolayer transistors' electron barriers (Xing et al. and Liu et al.) were 0.16 to 0.63 eV under the calculated ones. The change from one contact to another is much less sure: in those spectra it was 0.23 eV off, no better than predicting no change (0.20), and in devices, mostly of thicker flakes that were calculated as one sheet, it was 0.34 eV off against 0.42, a gain that rests on one laboratory's series, with only 5 of 14 large calculated changes measured at half their size or more. One more measured contact gave no result, as its relaxation didn't settle. A later comparison, with one spectrum each of MoSSe, WSSe, PtTe₂, phosphorene, arsenene and PbI₂ (such as that of Sakano et al.), was worse: their hole barriers were 0.38 eV off (0.73 for phosphorene), and a change of channel 0.41 eV, against 0.73 for predicting none. Beyond those, only the dichalcogenides of Mo and W, PtSe₂, InSe and GaSe were compared. The other properties, the metallic compounds and most of the other contacts weren't.", "properties": {"electron barrier": {"bar": "missed, with an error of 0.23 eV in a change of contact in spectra, against 0.20 for predicting no change, though it met the bar in devices and, over all the spectra, for a change of channel", "least_change_taken_as_resolved": "0.45 eV"}, "hole barrier": {"bar": "missed, with an error of 0.23 eV in a change of contact in spectra, against 0.20 for predicting no change, though it met the bar in devices and, over all the spectra, for a change of channel", "least_change_taken_as_resolved": "0.45 eV"}}, "failed": {"a barrier's change between two contacts, against spectra": "an error in a change of 0.23 eV, against a bar of 0.40 and 0.20 for predicting no change, though it beat that against devices"}}, "limits": "This is an ideal, clean and static contact to an undoped sheet, unlike a metal that is evaporated straight onto one. The free sheet's edges are moved rigidly, which leaves out the contact's screening of the gap and the mixing of their states. Barriers read from transistors can be far lower. Only pure Fe, Co and Ni have spin, and no charge density wave is looked for, though a contact's free top layer can relax into one. The sheet can shift one thin slab's work function by up to about 0.3 eV.", "caution": "Some of these results are doubtful; see the notes after them.", "definitions": "The electron barrier is the sheet's conduction edge less the Fermi level, and the hole barrier the Fermi level less its valence edge. The spacing is between the two facing planes of atoms. The work of separation parts the two without letting either relax.", "free_sheet": {"structure": "GaSe type", "lattice_A": [4.007, 4.007], "ionisation_energy_eV": 6.473, "electron_affinity_eV": 4.061}, "values": {"electron_barrier_eV": 0.954, "hole_barrier_eV": 1.458, "work_function_of_slab_underside_eV": 5.523, "vacuum_level_change_on_adding_sheet_eV": -0.249, "rigid_work_of_separation_J_per_m2": 2.464, "spacing_between_outer_planes_A": 2.295}, "cells": [{"contact_thickness": "5 planes", "contact_strains": [-0.0219, -0.0219], "area_A2": 55.62, "weight": 0.5, "values": {"electron_barrier_eV": 0.961, "hole_barrier_eV": 1.451, "work_function_of_slab_underside_eV": 5.484, "vacuum_level_change_on_adding_sheet_eV": -0.204, "rigid_work_of_separation_J_per_m2": 2.478, "spacing_between_outer_planes_A": 2.289}, "largest_force_eV_per_A": 0.038, "structure_from_learned_potential": {"cell_A": [[8.014, 0.0, 0.0], [-4.007, 6.941, 0.0], [0.0, 0.0, 30.751]], "symbols": ["In", "In", "Se", "Se", "In", "In", "Se", "Se", "In", "In", "Se", "Se", "In", "In", "Se", "Se", "Os", "Os", "Os", "Os", "Os", "Os", "Os", "Os", "Os", "Os", "Os", "Os", "Os", "Os", "Os", "Os", "Os", "Os", "Os", "Os", "Os", "Os", "Os", "Os", "Os", "Os", "Os", "Os", "Os", "Os", "Os", "Os", "Os", "Os", "Os", "Os", "Os", "Os", "Os", "Os", "Os", "Os", "Os", "Os", "Os"], "positions_A": [[3.288, 4.676, 22.376], [3.266, 4.642, 19.552], [3.256, 6.986, 23.669], [3.448, 6.975, 18.244], [1.318, 8.165, 22.267], [1.333, 8.197, 19.385], [1.304, 10.451, 23.622], [1.336, 10.631, 18.173], [7.354, 4.665, 22.412], [7.4, 4.635, 19.59], [7.389, 6.992, 23.665], [7.242, 6.959, 18.25], [5.319, 8.149, 22.535], [5.35, 8.089, 19.758], [5.333, 10.48, 23.751], [5.329, 10.27, 18.213], [5.342, -0.003, 15.611], [4.008, 2.311, 15.611], [2.694, 0.002, 15.717], [2.664, 4.628, 15.607], [1.335, 2.345, 15.682], [-0.023, 0.003, 15.718], [0.007, 4.629, 15.607], [6.678, 2.311, 15.608], [5.344, 4.594, 15.684], [0.0, 6.169, 13.526], [2.671, 1.542, 13.526], [-2.671, 6.169, 13.526], [1.336, 3.856, 13.526], [0.0, 1.542, 13.526], [2.671, 6.169, 13.526], [-1.336, 3.856, 13.526], [5.343, 1.542, 13.526], [4.007, 3.856, 13.526], [5.343, 0.0, 11.321], [4.007, 2.314, 11.321], [2.671, 0.0, 11.321], [2.671, 4.627, 11.321], [1.336, 2.314, 11.321], [0.0, 0.0, 11.321], [0.0, 4.627, 11.321], [6.679, 2.314, 11.321], [5.343, 4.627, 11.321], [0.0, 6.169, 9.114], [2.671, 1.542, 9.114], [-2.671, 6.169, 9.114], [1.336, 3.856, 9.114], [0.0, 1.542, 9.114], [2.671, 6.169, 9.114], [-1.336, 3.856, 9.114], [5.343, 1.542, 9.114], [4.007, 3.856, 9.114], [5.343, 0.0, 7.0], [4.007, 2.314, 7.0], [2.671, 0.0, 7.0], [2.671, 4.627, 7.0], [1.336, 2.314, 7.0], [0.0, 0.0, 7.0], [0.0, 4.627, 7.0], [6.679, 2.314, 7.0], [5.343, 4.627, 7.0]]}, "structure_after_dft": {"cell_A": [[8.014, 0.0, 0.0], [-4.007, 6.941, 0.0], [0.0, 0.0, 30.751]], "symbols": ["In", "In", "Se", "Se", "In", "In", "Se", "Se", "In", "In", "Se", "Se", "In", "In", "Se", "Se", "Os", "Os", "Os", "Os", "Os", "Os", "Os", "Os", "Os", "Os", "Os", "Os", "Os", "Os", "Os", "Os", "Os", "Os", "Os", "Os", "Os", "Os", "Os", "Os", "Os", "Os", "Os", "Os", "Os", "Os", "Os", "Os", "Os", "Os", "Os", "Os", "Os", "Os", "Os", "Os", "Os", "Os", "Os", "Os", "Os"], "positions_A": [[3.143, 6.183, 22.066], [3.526, 4.475, 19.629], [3.195, 8.483, 23.402], [3.478, 6.897, 18.187], [1.289, 9.708, 21.942], [1.297, 7.6, 19.84], [1.286, 12.028, 23.234], [1.33, 10.023, 17.736], [7.439, 6.195, 22.072], [7.129, 4.461, 19.649], [7.398, 8.492, 23.412], [7.147, 6.884, 18.197], [5.296, 9.49, 22.204], [5.315, 8.373, 19.528], [5.291, 11.8, 23.445], [5.335, 10.711, 17.788], [5.343, -0.014, 15.659], [4.02, 2.314, 15.676], [2.688, -0.006, 15.718], [2.654, 4.623, 15.692], [1.336, 2.308, 15.686], [-0.018, -0.007, 15.716], [0.016, 4.624, 15.692], [6.665, 2.316, 15.676], [5.341, 4.616, 15.682], [0.0, 6.169, 13.589], [2.671, 1.542, 13.589], [-2.671, 6.169, 13.589], [1.336, 3.856, 13.589], [0.0, 1.542, 13.589], [2.671, 6.169, 13.589], [-1.336, 3.856, 13.589], [5.343, 1.542, 13.589], [4.007, 3.856, 13.589], [5.343, 0.0, 11.391], [4.007, 2.314, 11.391], [2.671, 0.0, 11.391], [2.671, 4.627, 11.391], [1.336, 2.314, 11.391], [0.0, 0.0, 11.391], [0.0, 4.627, 11.391], [6.679, 2.314, 11.391], [5.343, 4.627, 11.391], [0.0, 6.169, 9.187], [2.671, 1.542, 9.187], [-2.671, 6.169, 9.187], [1.336, 3.856, 9.187], [0.0, 1.542, 9.187], [2.671, 6.169, 9.187], [-1.336, 3.856, 9.187], [5.343, 1.542, 9.187], [4.007, 3.856, 9.187], [5.343, 0.0, 7.09], [4.007, 2.314, 7.09], [2.671, 0.0, 7.09], [2.671, 4.627, 7.09], [1.336, 2.314, 7.09], [0.0, 0.0, 7.09], [0.0, 4.627, 7.09], [6.679, 2.314, 7.09], [5.343, 4.627, 7.09]]}}, {"contact_thickness": "6 planes", "contact_strains": [-0.0219, -0.0219], "area_A2": 55.62, "weight": 0.5, "values": {"electron_barrier_eV": 0.947, "hole_barrier_eV": 1.465, "work_function_of_slab_underside_eV": 5.562, "vacuum_level_change_on_adding_sheet_eV": -0.294, "rigid_work_of_separation_J_per_m2": 2.45, "spacing_between_outer_planes_A": 2.302}, "largest_force_eV_per_A": 0.07, "structure_from_learned_potential": {"cell_A": [[8.014, 0.0, 0.0], [-4.007, 6.941, 0.0], [0.0, 0.0, 32.943]], "symbols": ["In", "In", "Se", "Se", "In", "In", "Se", "Se", "In", "In", "Se", "Se", "In", "In", "Se", "Se", "Os", "Os", "Os", "Os", "Os", "Os", "Os", "Os", "Os", "Os", "Os", "Os", "Os", "Os", "Os", "Os", "Os", "Os", "Os", "Os", "Os", "Os", "Os", "Os", "Os", "Os", "Os", "Os", "Os", "Os", "Os", "Os", "Os", "Os", "Os", "Os", "Os", "Os", "Os", "Os", "Os", "Os", "Os", "Os", "Os", "Os", "Os", "Os", "Os", "Os", "Os", "Os", "Os", "Os"], "positions_A": [[3.279, 4.702, 24.585], [3.265, 4.661, 21.769], [3.243, 7.026, 25.842], [3.447, 6.983, 20.432], [1.31, 8.191, 24.417], [1.334, 8.227, 21.539], [1.309, 10.47, 25.788], [1.331, 10.675, 20.369], [7.355, 4.701, 24.588], [7.408, 4.663, 21.773], [7.393, 7.024, 25.844], [7.234, 6.984, 20.434], [5.319, 8.179, 24.717], [5.341, 8.125, 21.936], [5.319, 10.507, 25.943], [5.336, 10.308, 20.393], [5.343, -0.003, 17.797], [4.009, 2.31, 17.795], [2.695, 0.002, 17.902], [2.666, 4.628, 17.794], [1.336, 2.343, 17.865], [-0.025, 0.001, 17.904], [0.006, 4.629, 17.794], [6.677, 2.31, 17.794], [5.343, 4.592, 17.872], [0.0, 6.169, 15.713], [2.671, 1.542, 15.713], [-2.671, 6.169, 15.713], [1.336, 3.856, 15.713], [0.0, 1.542, 15.713], [2.671, 6.169, 15.713], [-1.336, 3.856, 15.713], [5.343, 1.542, 15.713], [4.007, 3.856, 15.713], [5.343, 0.0, 13.504], [4.007, 2.314, 13.504], [2.671, 0.0, 13.504], [2.671, 4.627, 13.504], [1.336, 2.314, 13.504], [0.0, 0.0, 13.504], [0.0, 4.627, 13.504], [6.679, 2.314, 13.504], [5.343, 4.627, 13.504], [0.0, 6.169, 11.322], [2.671, 1.542, 11.322], [-2.671, 6.169, 11.322], [1.336, 3.856, 11.322], [0.0, 1.542, 11.322], [2.671, 6.169, 11.322], [-1.336, 3.856, 11.322], [5.343, 1.542, 11.322], [4.007, 3.856, 11.322], [5.343, 0.0, 9.114], [4.007, 2.314, 9.114], [2.671, 0.0, 9.114], [2.671, 4.627, 9.114], [1.336, 2.314, 9.114], [0.0, 0.0, 9.114], [0.0, 4.627, 9.114], [6.679, 2.314, 9.114], [5.343, 4.627, 9.114], [0.0, 6.169, 7.0], [2.671, 1.542, 7.0], [-2.671, 6.169, 7.0], [1.336, 3.856, 7.0], [0.0, 1.542, 7.0], [2.671, 6.169, 7.0], [-1.336, 3.856, 7.0], [5.343, 1.542, 7.0], [4.007, 3.856, 7.0]]}, "structure_after_dft": {"cell_A": [[8.014, 0.0, 0.0], [-4.007, 6.941, 0.0], [0.0, 0.0, 32.943]], "symbols": ["In", "In", "Se", "Se", "In", "In", "Se", "Se", "In", "In", "Se", "Se", "In", "In", "Se", "Se", "Os", "Os", "Os", "Os", "Os", "Os", "Os", "Os", "Os", "Os", "Os", "Os", "Os", "Os", "Os", "Os", "Os", "Os", "Os", "Os", "Os", "Os", "Os", "Os", "Os", "Os", "Os", "Os", "Os", "Os", "Os", "Os", "Os", "Os", "Os", "Os", "Os", "Os", "Os", "Os", "Os", "Os", "Os", "Os", "Os", "Os", "Os", "Os", "Os", "Os", "Os", "Os", "Os", "Os"], "positions_A": [[3.142, 6.104, 24.24], [3.585, 4.444, 21.813], [3.208, 8.381, 25.614], [3.496, 6.884, 20.362], [1.3, 9.615, 24.176], [1.315, 7.593, 22.009], [1.295, 11.954, 25.408], [1.333, 9.992, 19.906], [7.46, 6.112, 24.245], [7.079, 4.447, 21.812], [7.405, 8.388, 25.619], [7.16, 6.882, 20.366], [5.306, 9.377, 24.4], [5.326, 8.371, 21.691], [5.302, 11.699, 25.614], [5.339, 10.715, 19.967], [5.343, -0.011, 17.821], [4.021, 2.318, 17.834], [2.69, -0.005, 17.886], [2.653, 4.621, 17.84], [1.335, 2.315, 17.845], [-0.02, -0.005, 17.885], [0.017, 4.621, 17.84], [6.664, 2.318, 17.834], [5.342, 4.612, 17.847], [0.0, 6.169, 15.75], [2.671, 1.542, 15.75], [-2.671, 6.169, 15.75], [1.336, 3.856, 15.75], [0.0, 1.542, 15.75], [2.671, 6.169, 15.75], [-1.336, 3.856, 15.75], [5.343, 1.542, 15.75], [4.007, 3.856, 15.75], [5.343, 0.0, 13.583], [4.007, 2.314, 13.583], [2.671, 0.0, 13.583], [2.671, 4.627, 13.583], [1.336, 2.314, 13.583], [0.0, 0.0, 13.583], [0.0, 4.627, 13.583], [6.679, 2.314, 13.583], [5.343, 4.627, 13.583], [0.0, 6.169, 11.349], [2.671, 1.542, 11.349], [-2.671, 6.169, 11.349], [1.336, 3.856, 11.349], [0.0, 1.542, 11.349], [2.671, 6.169, 11.349], [-1.336, 3.856, 11.349], [5.343, 1.542, 11.349], [4.007, 3.856, 11.349], [5.343, 0.0, 9.188], [4.007, 2.314, 9.188], [2.671, 0.0, 9.188], [2.671, 4.627, 9.188], [1.336, 2.314, 9.188], [0.0, 0.0, 9.188], [0.0, 4.627, 9.188], [6.679, 2.314, 9.188], [5.343, 4.627, 9.188], [0.0, 6.169, 7.084], [2.671, 1.542, 7.084], [-2.671, 6.169, 7.084], [1.336, 3.856, 7.084], [0.0, 1.542, 7.084], [2.671, 6.169, 7.084], [-1.336, 3.856, 7.084], [5.343, 1.542, 7.084], [4.007, 3.856, 7.084]]}}], "notes_on_the_results": {"notes": ["a bond in the sheet has changed by over 10%, so the barriers only say where the free sheet's edges would lie"]}, "run_times": ["starting structure from the learned potential PET-MAD, 2 runs (61 to 70 atoms): 39 s each on 16 vCPUs (AMD EPYC, Intel Xeon).", "r²SCAN+rVV10 relaxation in our DFT code, 3 runs (61 to 70 atoms): 209 to 2,503 s each on 16 vCPUs (AMD EPYC).", "r²SCAN+rVV10 single point in our DFT code (61 atoms): 251 s on 16 vCPUs (AMD EPYC).", "r²SCAN+rVV10 single points on the whole and its two parts in our DFT code, 2 runs (61 to 70 atoms): 122 to 409 s each on 16 vCPUs (AMD EPYC).", "r²SCAN+rVV10 single point in our DFT code (70 atoms): 140 s on 60 vCPUs (AMD EPYC)."]}